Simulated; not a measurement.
{"material": "amorphous Zr₅₃Hf₄₇ oxide", "nominal_atomic_percent": {"Hf": 15.67, "O": 66.67, "Zr": 17.67}, "how_its_cells_were_made": "The learned potential PET-MAD-S 1.6 cooled 6 melts of about 102 atoms (starting temperature 4300 to 4500 K) at 95 to 99 K/ps, with its pressure corrected to DFT's, to 45% of their starting temperature, and then to 300 K in a few ps. VASP, in r²SCAN+rVV10 without spin, then relaxed each glass's atoms and volume at 0 K. Springs kept the hot anions from pairing. So fast a quench leaves more disorder than a real glass has, and the composition may really crystallise or unmix.", "cell": "Number 2 of 6. One cell's values scatter about the glass's.", "atoms_in_the_cell": {"Hf": 16, "O": 68, "Zr": 18}, "structure": {"method": "A learned potential's quench, last relaxed in r²SCAN+rVV10 by our DFT code.", "cubic_cell_side_angstrom": 10.916, "positions_angstrom": {"Hf": [[10.51, 8.37, 4.16], [0.22, 0.07, 2.19], [8.98, 8.38, 0.2], [3.96, 8.69, 4.39], [2.84, 5.29, 7.5], [9.57, 0.24, 5.36], [7.54, 5.42, 7.32], [7.33, 3.14, 3.59], [5.68, 8.73, 1.68], [3.48, 0.76, 0.15], [3.06, 4.5, 10.66], [10.29, 3.44, 5.35], [2.04, 0.56, 5.08], [10.78, 5.13, 8.04], [6.53, 9.9, 9.51], [1.71, 2.27, 8.49]], "O": [[7.63, 7.38, 6.77], [2.3, 6.35, 0.32], [7.18, 4.52, 1.89], [1.04, 9.17, 2.61], [5.39, 7.95, 5.45], [8.41, 2.63, 10.85], [9.7, 4.12, 9.56], [8.96, 0.53, 7.32], [1.57, 3.61, 1.0], [3.21, 9.87, 6.06], [3.25, 3.38, 7.45], [9.3, 4.75, 6.62], [6.16, 4.51, 6.33], [4.82, 0.1, 9.68], [6.03, 1.92, 4.76], [3.4, 2.23, 4.48], [3.46, 10.6, 3.76], [9.68, 10.29, 3.45], [1.05, 4.87, 6.3], [10.9, 7.47, 6.07], [2.3, 1.11, 6.97], [2.47, 7.56, 5.15], [8.64, 2.14, 5.0], [3.11, 4.93, 3.06], [6.93, 5.17, 9.16], [2.27, 8.95, 0.03], [7.39, 9.64, 0.82], [6.97, 1.53, 2.31], [10.89, 8.15, 10.54], [9.83, 7.74, 1.95], [4.11, 7.63, 2.56], [4.96, 1.55, 6.99], [5.28, 8.35, 10.53], [5.58, 4.14, 3.84], [5.85, 9.63, 3.5], [7.72, 0.55, 9.83], [4.73, 4.84, 0.73], [8.05, 6.65, 0.42], [3.89, 5.75, 9.17], [1.59, 0.38, 0.73], [9.45, 6.51, 8.51], [8.28, 8.85, 9.23], [3.61, 5.22, 5.67], [3.89, 1.99, 1.82], [3.28, 8.77, 8.28], [0.8, 3.89, 3.93], [6.62, 7.03, 2.54], [9.93, 1.76, 1.74], [7.6, 2.73, 7.71], [0.24, 9.44, 8.14], [1.52, 4.34, 9.1], [7.45, 10.68, 5.19], [2.35, 0.28, 9.22], [0.68, 9.91, 5.27], [0.08, 1.61, 9.79], [4.79, 10.57, 1.36], [3.2, 2.54, 10.07], [10.79, 2.91, 7.52], [6.11, 10.23, 7.59], [9.95, 10.38, 0.47], [9.19, 9.17, 5.79], [1.38, 1.26, 3.21], [0.66, 6.71, 3.29], [1.53, 6.78, 8.07], [8.88, 4.47, 3.92], [8.65, 7.43, 4.12], [0.19, 1.56, 5.36], [9.76, 4.85, 1.2]], "Zr": [[10.57, 3.22, 0.42], [4.99, 0.81, 3.14], [3.46, 7.67, 9.9], [9.4, 8.26, 7.58], [4.64, 3.34, 5.8], [7.9, 4.72, 10.75], [2.35, 3.01, 2.83], [5.12, 5.54, 2.5], [8.24, 0.82, 0.88], [1.85, 5.64, 4.52], [8.59, 6.06, 2.56], [1.62, 8.52, 6.84], [1.03, 7.6, 1.33], [6.91, 1.12, 6.58], [3.94, 10.85, 7.77], [9.11, 2.05, 8.71], [0.75, 10.13, 10.04], [7.22, 8.63, 5.05]]}}, "density": {"method": "The volume that VASP's r²SCAN+rVV10 gave after the learned potential's quench.", "known_error": "It was 4% from the measured density (root mean square) in 45 oxide glasses and dense films.", "g_per_cm3": 7.13}, "thermal_conductivity": {"method": "Calculated by the harmonic theory of Allen and Feldman, in r²SCAN+rVV10 without spin, by our plane-wave PAW DFT code. That relaxed the cell's atoms again at its volume, to 0.003 eV/Å, and found its force constants by perturbation theory, at 500 eV and Γ. They were interpolated to 4×4×4 wavevectors, with the long-ranged forces of the Born charges. A mode's diffusivity sums its couplings to the others by the heat flux, and we gave that sum's delta function a Gaussian's standard deviation of 1.1 meV, which is four spacings of the lower half of the modes. The modes have Bose–Einstein statistics, and the structure is frozen at every temperature. Anharmonicity, the long free paths of sound waves, any electrons' heat and a film's interfaces are left out.", "known_error": "It usually reads low, and it failed its check on films. For about 55 bulk oxide glasses at room temperature, it gave a median 0.8 of the measured value, and 0.65 to 1.1 for eight in ten. About a quarter of those were measured as diffusivities, which we multiplied by our own heat capacities. For 19 oxide and nitride films the median was 0.8 too, but that range was 0.5 to 1.6, and it predicted the changes between one laboratory's films no better than assuming none. In–Zn and In–Ga–Zn oxides read 0.45 to 0.75, and no oxide of Hf or Zr could be checked. Other temperatures are nearly unchecked, and the cold values can be much lower still, as Si₃N₄'s was at 100 K.", "at_300_k_w_per_m_k": 0.868, "along_x_y_and_z_at_300_k_w_per_m_k": [0.863, 0.85, 0.891], "by_temperature_w_per_m_k": {"100 K": 0.408, "150 K": 0.579, "200 K": 0.709, "250 K": 0.802, "300 K": 0.868, "400 K": 0.95, "500 K": 0.996, "600 K": 1.02}}, "dielectric_response": {"method": "Perturbation theory in r²SCAN+rVV10 by our DFT code, on a shifted 2×2×2 mesh, with the ions' part from the harmonic modes at Γ. One soft mode can dominate that part in a cell.", "known_error": "These weren't themselves checked against measurements. In 356 oxide cells both constants were a median 2% above those of a method in VASP, whose static constant erred by about 25% against measured oxides. That one was 1.6 to 1.8 times too high for five of nine films with much La or Zr, and only 0.4 to 0.6 of the four highest measured constants, those of Nb₂O₅, SrTa₂O₆, LaLuO₃ and a bismuth borate.", "electronic_dielectric_constant": 4.44, "static_dielectric_constant": 20.1, "mean_born_charges_e": {"Hf": 5.01, "O": -2.53, "Zr": 5.1}}, "run_times": ["r²SCAN+rVV10 relaxation, perturbation theory with a field and Allen–Feldman sums in our DFT code (102 atoms): 634 s on 16 vCPUs (AMD EPYC)."]}